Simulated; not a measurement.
{"formula": "Cs2W3O9(TeO3)", "space_group": "P6_3", "property": "the electronic and static permittivities, Born charges and optical vibrations at Γ", "method": {"name": "the dielectric response, starting from the crystal as relaxed in revPBE", "program": "our DFT code", "run_in": "revPBE", "as_run": ["Our DFT code calculated the response to a field and the vibrations at Γ by perturbation theory in revPBE, for the relaxed crystal."], "by_quantity": ["birefringence: revPBE, of the electrons alone, at long wavelengths; in size", "refractive index: revPBE, of the electrons alone, at long wavelengths"], "in_general": "Perturbation theory gives the electronic permittivity and, except in most magnets, the Born charges. Where it can't take the ground state's functional, another stands in. Harmonic vibrations give the ions' part. Against measurements, r²SCAN's electronic permittivity was typically 5% off (HSE06's 2%), at worst 31% high or 66% low, and the top frequency 3%. Across 120 crystals, r²SCAN's static permittivity was typically 4% off below 20, and 21% above. Our DFT code gives the electrons' response and force constants. A repeat uses VASP. Our own scripts take slopes where runs give only forces or Berry phases, impose symmetry and sum rules, find the modes, and apply Gonze and Lee's formulas."}, "notes": ["Our DFT code calculated the response to a field and the vibrations at Γ by perturbation theory in revPBE, for the relaxed crystal."], "caution": "Some of these results are doubtful; see the notes after them.", "values": {"electronic_permittivity": 4.01, "static_permittivity": 22.1, "refractive_index": 2.003, "birefringence": 0.221, "lowest_optical_vibration_at_Γ_in_cm⁻¹": 18, "highest_vibration_at_Γ_without_the_longitudinal_shift_in_cm⁻¹": 923, "highest_vibration_at_Γ_with_the_longitudinal_shift_in_cm⁻¹": 923}, "structure": {"cell": {"a": 7.452, "c": 13.513}, "sites": [["Cs", "2b", "1/3", "2/3", 0], ["Cs", "2b", "1/3", "2/3", 0.3723], ["W", "6c", 0.1456, 0.3375, 0.6756], ["Te", "2a", 0, 0, 0.454], ["O", "6c", 0.0905, 0.5476, 0.6427], ["O", "6c", 0.1212, 0.2459, 0.18], ["O", "6c", 0.1299, 0.8647, 0.5172], ["O", "6c", 0.1883, 0.3808, 0.8032]], "relaxed_in": "revPBE", "starting_structure": "a measured one from the Crystallography Open Database"}, "notes_on_the_results": {"notes": ["Electronic permittivity ε∞, with the ions held: 4.30 in the plane of a and b and 3.43 along c, with a mean of 4.01. Well below the gap and above the vibrations, the mean gives a refractive index of 2.003, and the birefringence is 0.221, with the lower index for a field along c.", "Born charges in e, as means over directions, with their range over an element's sites: Cs +1.42 to +1.46, W +7.19, Te +3.08, O −2.88 to −1.68.", "Static permittivity, with the ions free and the cell held: 27.7 in the plane of a and b and 10.9 along c, with a mean of 22.1. Of the 18.1 that the ions add to the mean, 2.83 comes from the vibration at 172 cm⁻¹ (kinetic energy 59% O and 37% W), 2.48 from that at 208 cm⁻¹ (87% O) and 2.28 from that at 85 cm⁻¹ (49% W, 31% Te and 18% O). The lowest vibration that adds 0.1 or more is at 36 cm⁻¹ (81% Cs and 14% W), and adds 1.98. The polar vibrations' mean frequency, weighted by what each adds and taken over inverse squares, is 73 cm⁻¹.", "Optical vibrations at Γ, without the longitudinal shift, run from 18 to 923 cm⁻¹, and number 105. The lowest one's kinetic energy is 40% W, 37% Cs and 14% O, and the highest one's 98% O. With the field that a long polar wave brings, the highest frequency in any direction is 923 cm⁻¹.", "The lowest frequency is too near zero to tell whether the crystal would distort, since for such a vibration a real one under 20 cm⁻¹ can't be told from an imaginary one."], "on_the_method": {"caveats": ["The lowest frequency is too near zero to tell whether the crystal would distort, since for such a vibration a real one under 20 cm⁻¹ can't be told from an imaginary one."]}}, "run_times": {"this_calculation": ["Our DFT code, revPBE DFPT Γ-point phonons, permittivity and Born charges with their ground state (36 atoms, 32 k-points, 32-point k-mesh for the density and further k-points of its own for the field's response): 2.7 min on 16 vCPUs (AMD EPYC)."]}}